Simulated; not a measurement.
{"formula": "Fe2GeO4", "space_group": "Fd-3m", "property": "relaxed structure and ground state", "method": {"name": "optB88-vdW", "program": "VASP 6.6.1", "in_general": "The crystal is relaxed with density functional theory in VASP, a plane-wave PAW code, using optB88-vdW, a nonlocal van der Waals functional, with spin. DFT starts from a learned potential's guess (PET-MAD or PET-OMat) where that lies near the starting structure, and from the starting structure too where the guess goes far. A few collinear magnetic orders are tried wherever a moment survives, and the relaxation keeps the starting symmetry unless such an order lowers it. All this is at 0 K, for perfectly ordered crystals, without zero-point energy, spin–orbit coupling or a Hubbard U. VASP gives the energies, forces and stresses, and our own optimiser moves the atoms and the cell, with the stress corrected for the finite cutoff.", "caveats": ["This functional's exchange is a GGA's, which makes a magnetic insulator's gap far too narrow, or closes it. In our test rev-vdW-DF2 gave NiCl₂ 1.0 eV, where HSE06 gave 4.2.", "The ground state's runs didn't search the filling of the open d or f shell, so a state of lower energy, perhaps with a gap, may have been missed."]}, "notes": ["This functional's exchange is a GGA's, which makes a magnetic insulator's gap far too narrow, or closes it. In our test rev-vdW-DF2 gave NiCl₂ 1.0 eV, where HSE06 gave 4.2."], "caution": "Some of these results are doubtful; see the notes after them.", "structure": {"origin_choice": 2, "cell": {"a": 8.425}, "sites": [["Fe", "16c", 0, 0, 0], ["Ge", "8b", 0.375, 0.375, 0.375], ["O", "32e", 0.2515, 0.2515, 0.2515]], "relaxed_in": "optB88-vdW", "starting_structure": "a measured one from the Crystallography Open Database", "before_relaxation": {"space_group": "Fd-3m", "origin_choice": 2, "cell": {"a": 8.413}, "sites": [["Fe", "16c", 0, 0, 0], ["Ge", "8b", 0.375, 0.375, 0.375], ["O", "32e", 0.2534, 0.2534, 0.2534]]}}, "values": {"volume_Å3_per_atom": 10.68, "density_g_per_cm3": 5.52, "formation_energy_eV_per_atom": -1.449, "band_gap_eV": 0.0, "magnetic_order": "ferromagnetic", "net_spin_moment_μB_per_formula_unit": 8.0, "largest_atomic_spin_moment_μB": 3.4}, "measured": ["Measured at an unlisted temperature: a = 8.413 Å (Welch et al., Mineralogical Magazine, 2001; COD 9009520). The relaxed volume is 0.4% larger. In the measured cell, the relaxed fractional coordinates put every atom within 0.03 Å of its measured place."], "notes_on_the_results": {"notes": ["Relaxed Fe₂GeO₄: space group Fd-3m, 14 atoms in the primitive cell, 10.68 Å³ per atom, 5.52 g/cm³", "Neighbours: Fe has 6 O at 2.12 Å [FeO₆ octahedron]. Ge has 4 O at 1.80 Å [GeO₄ tetrahedron]. O has 1 Ge at 1.80 Å and 3 Fe at 2.12 Å. The shortest Fe–Fe distance is 2.98 Å, Fe–Ge 3.49 Å and Ge–Ge 3.65 Å.", "Formation energy: −1.449 eV per atom, from ferromagnetic bcc Fe (space group Im-3m), Ge (space group Fd-3m) and O₂ molecules.", "Magnetism: undecided, since the lowest states are too close to rank with confidence. One has opposed spins and no net moment, and the results here are for another, which is ferromagnetic, with a net moment of 8.00 μB per formula unit (μ₀M = 1.247 T). The moments within atomic spheres, whose radii are about 0.4 of each atom's shortest bond and so grow with it, are Fe 3.40, O 0.15 μB.", "This is the lowest state found from six collinear starts. On the structure relaxed from parallel spins, rougher runs with fewer k-points give the states these energies in meV per Fe, by the share of Fe–Fe pairs that are opposed: parallel, 0; 1/4 at 2.98 Å and half at 5.16 Å, +44; 1/3 at 2.98 Å and 2/3 at 5.16 Å, +58; 2/3 at 2.98 Å and 1/3 at 5.16 Å, +107. With each relaxed and with the full k-points, the best other state lies 1.9 meV per Fe higher. The list leaves out further states, from +140 up.", "The Fe ions lie on a symmetry axis with their d level partly filled, and no run started from a Jahn–Teller distortion that alternates from ion to ion. So optB88-vdW could have missed a gap that needs such a distortion, or an order of the orbitals or charges.", "Band gap (optB88-vdW): none, so it is a metal. The density of states at the Fermi level, averaged over about 0.1 eV, is 0.53 per eV per atom. Its spin polarisation is 100%, in favour of the minority spin. It is on the verge of being a half-metal, and isn't counted as one: the majority spin has a gap of 0.84 eV, with the Fermi level within 0.05 eV of its upper edge."]}, "run_times": {"this_calculation": ["VASP, optB88-vdW single point, 8 runs (14 atoms): from 43 s (5×5×5 k-mesh, light settings) to 2.8 min (7×7×7 k-mesh, spin-polarised) on 16 vCPUs, summing to 12 min.", "VASP, optB88-vdW single point, 4 runs (28 atoms, spin-polarised): from 2.1 min (54 k-points, light settings) to 7.8 min (256 k-points) on 32 vCPUs, summing to 16 min.", "The learned potential PET-OMat, finite-difference Hessian to precondition DFT's relaxation, 4 runs: from 7 s (14 atoms) to 10 s (28 atoms) on 4 vCPUs (Intel Xeon), summing to 34 s.", "VASP, optB88-vdW relaxation, 2 runs (14 atoms, 5×5×5 k-mesh): 4.8 min (spin-polarised, 4 steps) and 7.0 min (7 steps) on 16 vCPUs (AMD EPYC).", "VASP, optB88-vdW relaxation, 2 runs (28 atoms, 64 k-points, spin-polarised): 43 min (7 steps) and 43 min (11 steps) on 32 vCPUs.", "VASP, optB88-vdW single point with band energies (14 atoms, 8×8×8 k-mesh, bands at 49 k-points, spin-polarised): 4.9 min on 16 vCPUs (AMD EPYC).", "Together these used 62 vCPU-hours."]}}